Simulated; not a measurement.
{"formula": "NaI", "space_group": "Fm-3m", "property": "the electronic permittivity and Born charges in a chosen functional, on the same structure", "method": {"name": "the electrons' response, starting from the crystal as relaxed in r²SCAN+rVV10", "program": "our DFT code", "settings": {"functional": "pbesol"}, "run_in": "PBEsol", "as_run": ["Our DFT code calculated the response to a field by perturbation theory in PBEsol, on the structure from r²SCAN+rVV10."], "by_quantity": ["birefringence: PBEsol, on the structure from r²SCAN+rVV10, of the electrons alone, at long wavelengths; in size", "electronic permittivity: PBEsol, on the structure from r²SCAN+rVV10", "refractive index: PBEsol, on the structure from r²SCAN+rVV10, of the electrons alone, at long wavelengths"], "in_general": "Perturbation theory in the chosen functional, with no U, gives the electrons' response to a uniform field, with local fields and exchange and correlation. The structure and magnetic order stay the ground state's, so a difference between functionals is the electrons' alone. Against about 20 crystals' measurements, the mean permittivity in PBEsol was typically 10% high, in r²SCAN 4% high and in HSE06 2% off, more at narrow gaps. Our DFT code, or in a repeat VASP, gives the permittivity and the Born charges, and our own scripts impose the crystal's symmetry and the charges' sum rule, and take square roots for the indices."}, "notes": ["Our DFT code calculated the response to a field by perturbation theory in PBEsol, on the structure from r²SCAN+rVV10."], "values": {"electronic_permittivity_in_PBEsol": 3.48, "refractive_index_in_PBEsol": 1.866, "birefringence_in_PBEsol": 0}, "structure": {"cell": {"a": 6.397}, "sites": [["Na", "4a", 0, 0, 0], ["I", "4b", 0.5, 0.5, 0.5]], "relaxed_in": "r²SCAN+rVV10", "starting_structure": "a measured one from the Crystallography Open Database"}, "notes_on_the_results": {"notes": ["Electronic permittivity ε∞, with the ions held: 3.48. Well below the gap and above the vibrations, the mean gives a refractive index of 1.866.", "Born charges in e, as means over directions: Na +1.18, I −1.18."]}, "run_times": {"this_calculation": ["Our DFT code, PBEsol single point (2 atoms, 5×5×5 k-mesh): 1 s on 4 vCPUs (Intel Xeon).", "Our DFT code, PBEsol DFPT permittivity and Born charges with their ground state (2 atoms, 5×5×5 k-mesh, 6×6×6 k-mesh for the field's response in a reduced basis): 7 s on 4 vCPUs (Intel Xeon).", "Together these used 32 vCPU-seconds."]}}